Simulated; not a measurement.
{"formula": "Na2Mo2O7", "space_group": "Cmce", "property": "refractive index and optical absorption", "method": {"name": "r²SCAN by independent particles, moved to HSE06's gap, without excitons, local fields, phonons or spin–orbit coupling", "program": "dft", "known_error": "In our tests on 54 crystals with direct gaps over 1.2 eV, it missed the refractive index measured below the gap by 3% on average, while Abbe numbers were about a quarter too high, and absorption near the edge was often only half the measured."}, "notes": ["The onsets share the error of HSE06's gap. In our tests on 35 oxides of early transition metals to which it gave over 4 eV, HSE06's gap was always wider than the measured one, mostly an edge of absorption, by 1.0 eV on average.", "Coordinates of k are in the reciprocal axes of the conventional cell.", "The remaining notes are on the crystal's structure and ground state.", "In a wide-gap oxide of Ti, V, Nb, Ta, Mo or W, the gap in r²SCAN is typically 0 to 15% below the measured edge of absorption, by our tests."], "caution": "The crystal's structure or ground state is in some doubt; see the notes after the results.", "structure": {"cell": {"a": 7.178, "b": 11.849, "c": 14.745}, "sites": [["Na", "8d", 0.2475, 0, 0], ["Na", "8f", 0, 0.1775, 0.1552], ["Mo", "8e", 0.25, 0.416, 0.25], ["Mo", "8f", 0, 0.2473, 0.9159], ["O", "8f", 0, 0.1243, 0.7184], ["O", "8f", 0, 0.1233, 0.4714], ["O", "8f", 0, 0.1394, 0.9981], ["O", "16g", 0.2001, 0.0063, 0.1619], ["O", "16g", 0.2015, 0.2334, 0.8455]], "relaxed_in": "r²SCAN", "starting_structure": "a calculated one from the Materials Project"}, "values": {"refractive_index_at_long_wavelengths": 1.96, "electronic_permittivity": 3.83, "refractive_index_at_589_nm": 2.01, "refractive_index_at_589_nm_by_polarisation": {"along a": 2.05, "along b": 1.94, "along c": 2.05}, "birefringence_at_long_wavelengths": 0.093, "birefringence_at_589_nm": 0.104, "abbe_number": 24, "onset_of_direct_absorption_at_1_per_μm_eV": 4.58, "onset_above_band_gap_eV": 0.0, "onset_of_direct_absorption_at_10_per_μm_eV": 4.63, "direct_absorption_at_589_nm_per_μm": 0, "efficiency_of_an_ideal_solar_cell_0.5_μm_thick_by_direct_absorption_percent": 0.0}, "ground_state": {"method": "r²SCAN", "program": "dft", "energy_above_hull_meV_per_atom": 0, "magnetic_order": "none"}, "notes_on_the_results": {"notes": ["Every transition is moved up by 1.06 eV, which makes the least direct gap 4.58 eV, as in HSE06. That is also its band gap.", "The transition across r²SCAN's least direct gap, at a point near k = (0.44, 0.05, 0), is weak: its Kane energy 2|p|²/m is 0.15 eV, as a mean over polarisations (0.43 along a, 0.00 along b and 0.01 along c). Several states lie at each end, and the Kane energy is summed over those at one end. The first transition at that point whose mean Kane energy is 1 eV or more lies 0.76 eV higher. But absorption is strong just above that gap, so the transition across the least direct gap doesn't describe the edge.", "Some polarisation reaches 1 per μm at 4.58 eV, and at 4.86 eV all of them do, a spread of 0.28 eV. By axis, it is first reached at 4.58 eV along a, 4.86 eV along b and 4.85 eV along c.", "Up to 12 eV, the mean ε₂, smoothed by 0.1 eV, has peaks of 7.6 at 6.5 eV and 4.7 at 9.3 eV.", "The remaining notes are on the crystal's structure and ground state.", "Learned potentials relaxed some other structures of this formula and put them higher, and DFT didn't calculate them, so one may still be lower."]}, "run_times": {"this_property": ["HSE06 single point with band energies (44 atoms, 12 k-points, bands at 5 k-points): 37 s on 16 vCPUs (AMD EPYC).", "r²SCAN single point with independent-particle optics (44 atoms, 32 k-points, 349 bands, k·p interpolation between the k-points): 72 s on 16 vCPUs (AMD EPYC).", "r²SCAN single point with independent-particle optics (44 atoms, 32 k-points, 1 k-point for the optics, 116 empty bands): 34 s on 16 vCPUs (AMD EPYC).", "Together these used 38 vCPU-minutes."]}}